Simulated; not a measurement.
{"material": "Ca₀.₅Pb₀.₅SnO₃/La₀.₅Bi₀.₅InO₃ on La₀.₅Bi₀.₅InO₃(001)", "family": "junctions of perovskite oxides", "design": {"substrate": "La0.5Bi0.5InO3", "face": "001", "first": "Ca0.5Pb0.5SnO3", "second": "La0.5Bi0.5InO3"}, "junction": "Ca₀.₅Pb₀.₅SnO₃/La₀.₅Bi₀.₅InO₃ on La₀.₅Bi₀.₅InO₃(001)", "structure": "perovskite", "substrate": "La₀.₅Bi₀.₅InO₃", "face": "(001)", "method": {"program": "dft", "version": "0.2.0 for most permittivities and relaxations of superlattices", "settings": "PAW at 520 eV. Each layer is relaxed in r²SCAN as a strained bulk crystal. Its band edges are those of a dielectric-dependent hybrid, which is PBE0 with its share of exact exchange set once to the inverse of the layer's electronic permittivity in r²SCAN. r²SCAN adds the shifts from a finer k-mesh and from spin–orbit coupling. The potentials at the atoms of an r²SCAN superlattice line up the two layers, whose middles are held while the interfaces relax, and the barriers are the mean of its two interfaces'."}, "check_against_measurements": {"summary": "The barrier for holes was compared with five measured junctions (Schafranek et al., 2011; Treske et al., 2015; Baniecki et al., 2017; Kim et al., 2019; Hoffmann et al., 2026), which are too few for a verdict. Two of the five are photoemission values that their authors think 0.3 and 0.4 eV too small, and two more junctions were left out since laboratories disagree. Its mean error was 0.58 eV in a value, more than the measured values' mean size of 0.34 eV, and 0.43 eV in a change between two junctions, which beats predicting no change (0.73 eV) only through one of the five. Two barriers calculated as 1.1 eV were measured as 0.16 and 0.30 eV, and one calculated as −0.54 eV as 0.15 eV. HSE06, which hadn't been chosen beforehand, did better on the same five, with 0.37 eV in a value and 0.16 eV in a change. The barrier for electrons did worse than predicting no change, with a mean error of 1.2 eV on six junctions, whose values were derived from valence offsets and gaps, or from tunnelling fits that their authors call underestimates (Kim et al., 2017 and 2019; Cho et al., 2021). Alloys and the gaps are unchecked.", "properties": {"barrier for holes": {"bar": "missed, with too few cases, an error in a change of 0.43 eV, against a bar of 0.35 and 0.73 for predicting no change, and an error in a value of 0.58 eV, against a bar of 0.17", "least_change_taken_as_resolved": "0.75 eV"}}, "failed": {"barrier for electrons": "an error in a change of 0.83 eV, against a bar of 0.13 and 0.27 for predicting no change"}}, "warnings": "An alloy is one small ordered cell, the interfaces are undoped, and the atoms don't vibrate. Whether a layer could be grown, or would relax its strain, separate or take another structure, is untested. Each bulk layer keeps a centre of inversion, so a ferroelectric is calculated unpolarised. The superlattice's free planes can polarise. In five junctions with a titanate, barring their moves in the plane changed the r²SCAN line-up by up to 0.05 eV. Relaxed in the DFT code's r²SCAN, eleven alloys' lattice constants lay from 0.1% below to 0.8% above the interpolated ones, so an alloy's strains can be out by that much. Two B cations in equal amounts are in rock-salt order, whose gap may be far from a random alloy's. The layers share an AO plane at one interface and a BO₂ plane at the other, and the barriers are the mean of the two. Those planes leave no charge even where the cations' valences differ, so any electron gas is left out.", "definitions": "The barrier for electrons is the second layer's conduction edge less the first's, and that for holes is the first's valence edge less the second's. Of the four methods, the last is the result, and the only one that the check against measurements speaks of. The substrate only sets the lattice in the plane. Strain is positive under tension, against a lattice that in an alloy is interpolated linearly between calculated ones.", "barriers_from_the_first_layer_into_the_second_eV": {"r²SCAN": {"electrons": 1.435, "holes": 0.028}, "HSE06": {"electrons": 1.505, "holes": 0.012}, "dielectric-dependent hybrid": {"electrons": 1.458, "holes": -0.05}, "that hybrid with spin–orbit coupling": {"electrons": 0.884, "holes": -0.044}}, "calculated_alignment": "between straddling and staggered, as one barrier is under 0.1 eV", "layers": [{"material": "Ca₀.₅Pb₀.₅SnO₃", "is_an_ordered_model_of_an_alloy": true, "strains_along_the_cell_vectors_in_the_plane_percent": [2.45, 2.45], "principal_strains_in_the_plane_percent": [2.45, 2.45], "strain_along_the_growth_percent": -1.79, "mean_bonds_A": {"Sn–O": 2.086}, "mean_B_O_B_angles_degrees": {"in the plane": 154.9, "across the plane": 149.1}, "electronic_permittivity_r2scan": 4.79, "share_of_exact_exchange": 0.209, "orbitals_of_the_edges_r2scan": {"valence": {"O 2s": 0.005, "O 2p": 0.737, "Sn 5p": 0.007, "Pb 6s": 0.241, "Pb 6p": 0.009}, "conduction": {"O 2s": 0.133, "O 2p": 0.301, "Sn 5s": 0.489, "Ca 4s": 0.022, "Pb 6s": 0.048}}, "gap_eV": {"r²SCAN": 2.108, "HSE06": 2.775, "dielectric-dependent hybrid": 3.162, "that hybrid with spin–orbit coupling": 3.148}, "structure_before_relaxing_A": {"symbols": ["O", "O", "O", "O", "O", "O", "O", "O", "O", "O", "O", "O", "Sn", "Sn", "Sn", "Sn", "Ca", "Pb", "Ca", "Pb"], "cell": [[5.815, 0.0, 0.0], [0.0, 5.815, 0.0], [0.0, 0.0, 7.911318]], "positions": [[1.308375, 1.599125, -0.197785], [4.215875, 1.308375, 0.197785], [1.599125, 4.506625, -0.197785], [4.506625, 4.215875, 0.197785], [0.290747, 0.0, 1.97783], [2.616753, 2.9075, 1.97783], [1.308375, 1.599125, 4.153444], [4.215875, 1.308375, 3.757874], [1.599125, 4.506625, 4.153444], [4.506625, 4.215875, 3.757874], [-0.290747, 0.0, 5.933489], [3.198247, 2.9075, 5.933489], [0.0, 0.0, 0.0], [2.9075, 2.9075, 0.0], [0.0, 0.0, 3.955659], [2.9075, 2.9075, 3.955659], [2.9075, 0.0, 1.97783], [0.0, 2.9075, 1.97783], [2.9075, 0.0, 5.933489], [0.0, 2.9075, 5.933489]]}, "structure_after_relaxing_A": {"symbols": ["O", "O", "O", "O", "O", "O", "O", "O", "O", "O", "O", "O", "Sn", "Sn", "Sn", "Sn", "Ca", "Pb", "Ca", "Pb"], "cell": [[5.815, 0.0, 0.0], [0.0, 5.815, 0.0], [0.0, 0.0, 7.883363]], "positions": [[1.313116, 1.586628, 7.517363], [4.138666, 1.24305, 0.399639], [1.676334, 4.57195, 7.483724], [4.501884, 4.228372, 0.366], [0.57868, 0.021466, 1.970841], [2.457766, 3.148699, 1.970841], [1.313116, 1.586628, 4.307681], [4.138666, 1.24305, 3.542043], [1.676334, 4.57195, 4.34132], [4.501884, 4.228372, 3.575681], [5.23632, -0.021466, 5.912522], [3.357234, 2.666301, 5.912522], [-0.0, 0.0, -0.0], [2.9075, 2.9075, -0.0], [-0.0, 0.0, 3.941681], [2.9075, 2.9075, 3.941681], [2.969696, -0.233755, 1.970841], [-0.103501, 2.792897, 1.970841], [2.845304, 0.233755, 5.912522], [0.103501, 3.022103, 5.912522]]}}, {"material": "La₀.₅Bi₀.₅InO₃", "is_an_ordered_model_of_an_alloy": true, "strains_along_the_cell_vectors_in_the_plane_percent": [0.0, 0.0], "principal_strains_in_the_plane_percent": [0.0, 0.0], "strain_along_the_growth_percent": 0.21, "mean_bonds_A": {"In–O": 2.177}, "mean_B_O_B_angles_degrees": {"in the plane": 142.4, "across the plane": 140.9}, "electronic_permittivity_r2scan": 5.13, "share_of_exact_exchange": 0.195, "orbitals_of_the_edges_r2scan": {"valence": {"O 2s": 0.005, "O 2p": 0.831, "In 5p": 0.005, "La 5d": 0.011, "Bi 6s": 0.131}, "conduction": {"O 2s": 0.149, "O 2p": 0.158, "In 5s": 0.343, "In 5p": 0.016, "La 6s": 0.065, "La 5d": 0.041, "La 4f": 0.01, "Bi 6s": 0.038, "Bi 6p": 0.175}}, "gap_eV": {"r²SCAN": 3.571, "HSE06": 4.292, "dielectric-dependent hybrid": 4.57, "that hybrid with spin–orbit coupling": 3.988}, "structure_before_relaxing_A": {"symbols": ["O", "O", "O", "O", "O", "O", "O", "O", "O", "O", "O", "O", "In", "In", "In", "In", "La", "Bi", "La", "Bi"], "cell": [[5.815, 0.0, 0.0], [0.0, 5.815, 0.0], [0.0, 0.0, 8.224]], "positions": [[1.308375, 1.599125, -0.205591], [4.215875, 1.308375, 0.205591], [1.599125, 4.506625, -0.205591], [4.506625, 4.215875, 0.205591], [0.290762, 0.0, 2.056], [2.616738, 2.9075, 2.056], [1.308375, 1.599125, 4.317591], [4.215875, 1.308375, 3.906409], [1.599125, 4.506625, 4.317591], [4.506625, 4.215875, 3.906409], [-0.290762, 0.0, 6.168], [3.198262, 2.9075, 6.168], [0.0, 0.0, 0.0], [2.9075, 2.9075, 0.0], [0.0, 0.0, 4.112], [2.9075, 2.9075, 4.112], [2.9075, 0.0, 2.056], [0.0, 2.9075, 2.056], [2.9075, 0.0, 6.168], [0.0, 2.9075, 6.168]]}, "structure_after_relaxing_A": {"symbols": ["O", "O", "O", "O", "O", "O", "O", "O", "O", "O", "O", "O", "In", "In", "In", "In", "La", "Bi", "La", "Bi"], "cell": [[5.815, 0.0, 0.0], [0.0, 5.815, 0.0], [0.0, 0.0, 8.241148]], "positions": [[1.110898, 1.789255, 7.683398], [3.969999, 1.095402, 0.403757], [1.845001, 4.719598, 7.837391], [4.704102, 4.025745, 0.55775], [0.629861, 0.248592, 2.060287], [2.156047, 3.13863, 2.060287], [1.110898, 1.789255, 4.678323], [3.969999, 1.095402, 3.716817], [1.845001, 4.719598, 4.524331], [4.704102, 4.025745, 3.562824], [5.185139, -0.248592, 6.180861], [3.658953, 2.67637, 6.180861], [0.0, -0.0, -0.0], [2.9075, 2.9075, -0.0], [0.0, -0.0, 4.120574], [2.9075, 2.9075, 4.120574], [2.945157, -0.261084, 2.060287], [-0.07226, 2.701823, 2.060287], [2.869843, 0.261084, 6.180861], [0.07226, 3.113177, 6.180861]]}}], "superlattice": {"thicknesses_A": {"Ca₀.₅Pb₀.₅SnO₃": 21.7, "La₀.₅Bi₀.₅InO₃": 26.8}, "atoms_held": [1, 3, 6, 8, 11, 14, 17, 20, 23, 26, 29, 31, 34, 36, 39, 42, 45, 48, 51, 53, 56, 59, 63, 66, 70, 73, 76, 79, 82, 85, 89, 92, 95, 98, 102, 105, 108, 111, 115, 118], "structure_before_relaxing_A": {"symbols": ["O", "O", "O", "O", "O", "O", "O", "O", "O", "O", "O", "O", "O", "O", "O", "O", "O", "O", "O", "O", "O", "O", "O", "O", "O", "O", "O", "O", "O", "O", "O", "O", "O", "Sn", "Sn", "Sn", "Sn", "Sn", "Sn", "Sn", "Sn", "Sn", "Sn", "Sn", "Ca", "Ca", "Ca", "Pb", "Pb", "Pb", "Ca", "Ca", "Pb", "Pb", "Pb", "O", "O", "O", "O", "O", "O", "O", "O", "O", "O", "O", "O", "O", "O", "O", "O", "O", "O", "O", "O", "O", "O", "O", "O", "O", "O", "O", "O", "O", "O", "O", "O", "O", "O", "O", "O", "O", "O", "O", "In", "In", "In", "In", "In", "In", "In", "In", "In", "In", "In", "In", "In", "La", "La", "La", "Bi", "Bi", "Bi", "La", "La", "La", "La", "Bi", "Bi", "Bi"], "cell": [[5.815, 0.0, 0.0], [0.0, 5.815, 0.0], [0.0, 0.0, 48.462979]], "positions": [[1.313116, 1.586628, 48.096979], [1.313116, 1.586628, 7.517363], [1.313116, 1.586628, 15.400726], [4.138666, 1.24305, 8.283002], [4.138666, 1.24305, 16.166365], [1.676334, 4.57195, 48.06334], [1.676334, 4.57195, 7.483724], [1.676334, 4.57195, 15.367087], [4.501884, 4.228372, 8.249363], [4.501884, 4.228372, 16.132726], [0.57868, 0.021466, 1.970841], [0.57868, 0.021466, 9.854204], [0.57868, 0.021466, 17.737567], [2.457766, 3.148699, 1.970841], [2.457766, 3.148699, 9.854204], [2.457766, 3.148699, 17.737567], [1.313116, 1.586628, 4.307681], [1.313116, 1.586628, 12.191044], [1.313116, 1.586628, 20.074407], [4.138666, 1.24305, 3.542043], [4.138666, 1.24305, 11.425406], [4.138666, 1.24305, 19.308769], [1.676334, 4.57195, 4.34132], [1.676334, 4.57195, 12.224683], [1.676334, 4.57195, 20.108046], [4.501884, 4.228372, 3.575681], [4.501884, 4.228372, 11.459044], [4.501884, 4.228372, 19.342407], [5.23632, 5.793534, 5.912522], [5.23632, 5.793534, 13.795885], [3.357234, 2.666301, 5.912522], [3.357234, 2.666301, 13.795885], [3.357234, 2.666301, 21.679248], [0.0, 0.0, 0.0], [0.0, 0.0, 7.883363], [0.0, 0.0, 15.766726], [2.9075, 2.9075, 7.883363], [2.9075, 2.9075, 15.766726], [0.0, 0.0, 3.941681], [0.0, 0.0, 11.825044], [0.0, 0.0, 19.708407], [2.9075, 2.9075, 3.941681], [2.9075, 2.9075, 11.825044], [2.9075, 2.9075, 19.708407], [2.969696, 5.581245, 1.970841], [2.969696, 5.581245, 9.854204], [2.969696, 5.581245, 17.737567], [5.711499, 2.792897, 1.970841], [5.711499, 2.792897, 9.854204], [5.711499, 2.792897, 17.737567], [2.845304, 0.233755, 5.912522], [2.845304, 0.233755, 13.795885], [0.103501, 3.022103, 5.912522], [0.103501, 3.022103, 13.795885], [0.103501, 3.022103, 21.679248], [1.110898, 1.789255, 23.181785], [1.110898, 1.789255, 31.422933], [1.110898, 1.789255, 39.664081], [3.969999, 1.095402, 24.143292], [3.969999, 1.095402, 32.38444], [3.969999, 1.095402, 40.625588], [3.969999, 1.095402, 0.403757], [1.845001, 4.719598, 23.335778], [1.845001, 4.719598, 31.576926], [1.845001, 4.719598, 39.818074], [4.704102, 4.025745, 24.297285], [4.704102, 4.025745, 32.538433], [4.704102, 4.025745, 40.779581], [4.704102, 4.025745, 0.55775], [0.629861, 0.248592, 25.799822], [0.629861, 0.248592, 34.04097], [0.629861, 0.248592, 42.282118], [2.156047, 3.13863, 25.799822], [2.156047, 3.13863, 34.04097], [2.156047, 3.13863, 42.282118], [1.110898, 1.789255, 28.417858], [1.110898, 1.789255, 36.659006], [1.110898, 1.789255, 44.900154], [3.969999, 1.095402, 27.456352], [3.969999, 1.095402, 35.6975], [3.969999, 1.095402, 43.938648], [1.845001, 4.719598, 28.263866], [1.845001, 4.719598, 36.505014], [1.845001, 4.719598, 44.746162], [4.704102, 4.025745, 27.302359], [4.704102, 4.025745, 35.543507], [4.704102, 4.025745, 43.784655], [5.185139, 5.566408, 21.679248], [5.185139, 5.566408, 29.920396], [5.185139, 5.566408, 38.161544], [5.185139, 5.566408, 46.402692], [3.658953, 2.67637, 29.920396], [3.658953, 2.67637, 38.161544], [3.658953, 2.67637, 46.402692], [0.0, 0.0, 23.739535], [0.0, 0.0, 31.980683], [0.0, 0.0, 40.221831], [2.9075, 2.9075, 23.739535], [2.9075, 2.9075, 31.980683], [2.9075, 2.9075, 40.221831], [2.9075, 2.9075, 0.0], [0.0, 0.0, 27.860109], [0.0, 0.0, 36.101257], [0.0, 0.0, 44.342405], [2.9075, 2.9075, 27.860109], [2.9075, 2.9075, 36.101257], [2.9075, 2.9075, 44.342405], [2.945157, 5.553916, 25.799822], [2.945157, 5.553916, 34.04097], [2.945157, 5.553916, 42.282118], [5.74274, 2.701823, 25.799822], [5.74274, 2.701823, 34.04097], [5.74274, 2.701823, 42.282118], [2.869843, 0.261084, 21.679248], [2.869843, 0.261084, 29.920396], [2.869843, 0.261084, 38.161544], [2.869843, 0.261084, 46.402692], [0.07226, 3.113177, 29.920396], [0.07226, 3.113177, 38.161544], [0.07226, 3.113177, 46.402692]]}, "structure_after_relaxing_A": {"symbols": ["O", "O", "O", "O", "O", "O", "O", "O", "O", "O", "O", "O", "O", "O", "O", "O", "O", "O", "O", "O", "O", "O", "O", "O", "O", "O", "O", "O", "O", "O", "O", "O", "O", "Sn", "Sn", "Sn", "Sn", "Sn", "Sn", "Sn", "Sn", "Sn", "Sn", "Sn", "Ca", "Ca", "Ca", "Pb", "Pb", "Pb", "Ca", "Ca", "Pb", "Pb", "Pb", "O", "O", "O", "O", "O", "O", "O", "O", "O", "O", "O", "O", "O", "O", "O", "O", "O", "O", "O", "O", "O", "O", "O", "O", "O", "O", "O", "O", "O", "O", "O", "O", "O", "O", "O", "O", "O", "O", "O", "In", "In", "In", "In", "In", "In", "In", "In", "In", "In", "In", "In", "In", "La", "La", "La", "Bi", "Bi", "Bi", "La", "La", "La", "La", "Bi", "Bi", "Bi"], "cell": [[5.815, 0.0, 0.0], [0.0, 5.815, 0.0], [0.0, 0.0, 48.462979]], "positions": [[1.078167, 1.651055, 47.949779], [1.313116, 1.586628, 7.517363], [1.311838, 1.588107, 15.392632], [4.138666, 1.24305, 8.283002], [4.137873, 1.244925, 16.157721], [1.623164, 4.592123, 47.936693], [1.676334, 4.57195, 7.483724], [1.67897, 4.577513, 15.366308], [4.501884, 4.228372, 8.249363], [4.5035, 4.226673, 16.122408], [0.562579, 0.011369, 1.945947], [0.57868, 0.021466, 9.854204], [0.579616, 0.038695, 17.725732], [2.432027, 3.187492, 1.998002], [2.457766, 3.148699, 9.854204], [2.438502, 3.142903, 17.723581], [1.309549, 1.586696, 4.304498], [1.313116, 1.586628, 12.191044], [1.309705, 1.592813, 20.086222], [4.104297, 1.208603, 3.57533], [4.138666, 1.24305, 11.425406], [4.119959, 1.24238, 19.291898], [1.688859, 4.593618, 4.334974], [1.676334, 4.57195, 12.224683], [1.684443, 4.597957, 20.064504], [4.52688, 4.217058, 3.557023], [4.501884, 4.228372, 11.459044], [4.469355, 4.261213, 19.28248], [5.23678, 5.779234, 5.914179], [5.23632, 5.793534, 13.795885], [3.359532, 2.676885, 5.912479], [3.357234, 2.666301, 13.795885], [3.38057, 2.728146, 21.649267], [-0.064967, -0.025398, -0.026787], [0.0, 0.0, 7.883363], [-0.000984, 0.002606, 15.760399], [2.9075, 2.9075, 7.883363], [2.905422, 2.907975, 15.760616], [-0.007118, 0.007849, 3.9387], [0.0, 0.0, 11.825044], [-0.01575, -0.004654, 19.68486], [2.92014, 2.905589, 3.941155], [2.9075, 2.9075, 11.825044], [2.907834, 2.922072, 19.688694], [2.912893, 5.570352, 2.073129], [2.969696, 5.581245, 9.854204], [2.963241, 5.581841, 17.712176], [5.799399, 2.802243, 1.961336], [5.711499, 2.792897, 9.854204], [5.705676, 2.796171, 17.731371], [2.847069, 0.240416, 5.910145], [2.845304, 0.233755, 13.795885], [0.108461, 3.036158, 5.911063], [0.103501, 3.022103, 13.795885], [0.075161, 2.974385, 21.781559], [1.217263, 1.680987, 23.317535], [1.110898, 1.789255, 31.422933], [1.108879, 1.786867, 39.657375], [4.009094, 1.079355, 24.10352], [3.969999, 1.095402, 32.38444], [3.966523, 1.094963, 40.630895], [3.963614, 0.949191, 0.314946], [1.869613, 4.719396, 23.416433], [1.845001, 4.719598, 31.576926], [1.841934, 4.716624, 39.815584], [4.705521, 4.015664, 24.293491], [4.704102, 4.025745, 32.538433], [4.697694, 4.025295, 40.790591], [4.757846, 3.98824, 0.189763], [0.629382, 0.240562, 25.848656], [0.629861, 0.248592, 34.04097], [0.625323, 0.246589, 42.270022], [2.166582, 3.138372, 25.837986], [2.156047, 3.13863, 34.04097], [2.145058, 3.129797, 42.275785], [1.109554, 1.792939, 28.421424], [1.110898, 1.789255, 36.659006], [1.146567, 1.73507, 44.930942], [3.975594, 1.095751, 27.456217], [3.969999, 1.095402, 35.6975], [3.966621, 1.07498, 43.954612], [1.85028, 4.71612, 28.287956], [1.845001, 4.719598, 36.505014], [1.83044, 4.704282, 44.714714], [4.714698, 4.016037, 27.313085], [4.704102, 4.025745, 35.543507], [4.690883, 4.019814, 43.810329], [5.266577, 5.807146, 21.650633], [5.181041, 5.567101, 29.9297], [5.185139, 5.566408, 38.161544], [5.208125, 5.570571, 46.416395], [3.665243, 2.672932, 29.929013], [3.658953, 2.67637, 38.161544], [3.581453, 2.654108, 46.404705], [0.027852, -0.03409, 23.780799], [0.0, 0.0, 31.980683], [-0.003603, 0.001113, 40.218825], [2.906155, 2.893497, 23.780008], [2.9075, 2.9075, 31.980683], [2.902051, 2.903708, 40.220066], [2.91859, 2.861782, -0.016952], [-1.5e-05, -0.009748, 27.883192], [0.0, 0.0, 36.101257], [0.002731, 0.006976, 44.326156], [2.919665, 2.910012, 27.879274], [2.9075, 2.9075, 36.101257], [2.877304, 2.882214, 44.338738], [2.947936, 5.559726, 25.802595], [2.945157, 5.553916, 34.04097], [2.938152, 5.544839, 42.284815], [5.767875, 2.677504, 25.822801], [5.74274, 2.701823, 34.04097], [5.728968, 2.708087, 42.29154], [2.86189, 0.230919, 21.758011], [2.869615, 0.26337, 29.928468], [2.869843, 0.261084, 38.161544], [2.821827, 0.231291, 46.371938], [0.078994, 3.114065, 29.923682], [0.07226, 3.113177, 38.161544], [0.017179, 3.143819, 46.471782]]}}, "run_times": ["r²SCAN relaxation of a strained layer in the DFT code, 4 runs (20 atoms): 40 to 77 s each on 16 vCPUs (Intel Xeon).", "r²SCAN bands and permittivity of a strained layer in the DFT code, 2 runs (20 atoms): 84 to 121 s each on 16 vCPUs (AMD EPYC, Intel Xeon).", "r²SCAN, HSE06, dielectric-dependent hybrid and spin–orbit levels of a strained layer in the DFT code, 2 runs (20 atoms): 158 to 246 s each on 16 vCPUs (AMD EPYC, Intel Xeon).", "r²SCAN relaxation of the superlattice (120 atoms): 257 s on 16 vCPUs (Intel Xeon)."]}